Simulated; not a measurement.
{"material": "GdSi₂ on diamond(001)", "family": "contacts to diamond", "design": {"semiconductor": "diamond", "face": "(001)", "contact": "GdSi2", "termination": null}, "name": "GdSi₂ on diamond(001)", "semiconductor": "diamond", "semiconductor_face": "(001)", "contact": "GdSi2", "contact_structure": "ThSi₂ type", "contact_space_group": "I4_1/amd", "spin": "none, so any magnetic order is left out", "terminating_element": null, "segregated_element": null, "method": "Periodic cells of alternating semiconductor and contact, each with two interfaces and its own orientation of the contact, which takes the strain. The learned potential PET-MAD chose each cell's endings and arrangement. Our DFT code then relaxed all but the semiconductor's middle in r²SCAN (PAW, 480 eV). A barrier joins r²SCAN's Fermi level to the bulk's HSE06 band edges through the electrostatic potential in that middle, with spin–orbit coupling in the valence edge. It and the interface energy are means of the cell's two interfaces. The interface energy is against the bulk semiconductor and the strained contact, whose strain energy is the learned potential's, at the chemical potentials given, which are in the middle of any range that is left free, and against the pure element for any added atoms. That with no reservoir has each cell at the potentials that favour it least, of those that the two crystals allow. A relaxation has settled once its forces are under 0.12 eV/Å and the next step promises under 0.03 eV, or once they are under 0.35 eV/Å and two steps have gained under 0.03 eV.", "check_against_measurements": {"summary": "This method failed its comparison with measurements on such contacts. Against published hole barriers of 38 contacts on bare or terminated diamond, it was 0.62 eV off (root mean square), and 0.31 eV too high on average. The difference between two contacts or terminations was 0.66 eV off, which ties with the 0.67 eV of predicting none. Compounds and interface energies are unchecked. That comparison came before terminated faces were made to keep their order, and a rerun of most of those cases was no better. The calculated gap is 5.30 eV, against a measured 5.47 (as quoted by Baumann and Nemanich, Journal of Applied Physics 83, 2072, 1998). So these values are this method's, and aren't known to be a real contact's.", "properties": {}}, "known_limit": "Where our DFT code holds a lanthanide's 4f shell in the core, it uses pslibrary's PAW files with an added f projector. That projector was set by agreement with VASP, so a repeat in VASP isn't wholly independent.", "notes": ["with one cell, the barrier is that of the arrangement found, and another search could give a different one", "the 4f electrons of Gd are held in the core, as for a trivalent atom", "every interface is clean and at 0 K; the search lets the outer 3 to 4 Å of each crystal mix, which for a reactive metal can take up most or all of the contact, as that may be only 11 Å thick", "the search is short and can miss the lowest arrangement, and the barriers have no image lowering or band bending", "the k-mesh is shifted to leave out the zone's centre, so states at a band's very edge aren't sampled; a negative barrier means that the Fermi level lies in the band, and its size is rough", "VASP supplied the band edges' small steps from the k-mesh to the true extrema, and the spin–orbit shift", "the learned potential was given Y in place of Gd"], "electron_barrier_eV": 4.26, "hole_barrier_eV": 1.04, "hse06_band_gap_eV": 5.3, "interface_energy_J_per_m2": 3.65, "interface_energy_with_no_reservoir_J_per_m2": 4.46, "values_are": "means over the cells", "cells_without_a_result": 0, "barrier_standard_error_eV": 0.2, "barrier_standard_error_is": "from the difference between a cell's two interfaces", "chemical_potentials_against_the_elements_eV": {"C": 0.0, "Gd": -0.92, "Si": -0.46}, "cells": [{"contact_face": "(001)", "contact_strains_percent": [-1.9, -1.9], "area_angstrom2": 31.7, "formula": "C89Gd10Si13", "electron_barrier_eV": 4.26, "hole_barrier_eV": 1.04, "interface_energy_J_per_m2": 3.65, "rough_electron_barriers_at_the_semiconductors_upper_and_lower_faces_from_the_field_in_its_middle_eV": [4.06, 4.46], "k_mesh": [6, 6, 1], "largest_force_eV_per_angstrom": 0.208, "relaxation_settled": true, "thickest_mixed_layer_angstrom": 0.0, "contact_atoms": 23, "contact_atoms_over_3.6_angstrom_from_the_semiconductors": 16, "structure_from_the_learned_potential": {"lattice_angstrom": [[2.518, 5.035, 0.0], [-5.035, 2.518, 0.0], [1.457, 1.374, 31.265]], "species": ["Si", "Si", "Gd", "Gd", "Gd", "Gd", "Si", "C", "C", "C", "C", "C", "C", "C", "C", "C", "C", "C", "C", "C", "C", "C", "C", "C", "C", "C", "C", "C", "C", "C", "C", "C", "C", "C", "C", "C", "C", "C", "C", "C", "C", "C", "C", "C", "C", "C", "C", "C", "C", "C", "C", "C", "C", "C", "C", "C", "C", "C", "C", "C", "C", "C", "C", "C", "C", "C", "C", "C", "C", "C", "C", "C", "C", "C", "C", "C", "C", "C", "C", "C", "C", "C", "C", "C", "C", "C", "C", "C", "C", "C", "C", "C", "C", "C", "C", "C", "Gd", "Gd", "Si", "Si", "Si", "Si", "Gd", "Gd", "Si", "Si", "Si", "Si", "Gd", "Gd", "Si", "Si"], "cartesian_positions_angstrom": [[-1.588, 1.647, -11.984], [-2.988, 5.454, -11.899], [-4.093, 2.861, -11.252], [-0.465, 4.248, -11.178], [-1.288, 1.322, -8.852], [1.587, 3.182, -8.724], [-3.645, 2.697, -8.477], [-2.495, 7.548, -7.177], [-0.398, 2.532, -7.09], [-0.446, 5.042, -7.072], [-2.033, 5.027, -7.041], [-2.196, 2.537, -7.039], [-0.07, 1.252, -6.291], [-2.462, 6.31, -6.285], [-0.094, 3.774, -6.266], [-0.013, 6.295, -6.229], [-2.419, 3.797, -6.219], [1.247, 3.762, -5.414], [-3.77, 3.809, -5.401], [-1.27, 1.203, -5.329], [-1.249, 6.355, -5.313], [-1.255, 3.767, -5.25], [1.26, 2.527, -4.488], [-3.775, 2.549, -4.455], [1.256, 5.011, -4.468], [-1.261, 2.499, -4.428], [-1.256, 5.051, -4.427], [0.0, 5.036, -3.561], [-2.518, 2.518, -3.561], [-2.518, 5.036, -3.561], [0.0, 0.0, -3.561], [0.0, 2.518, -3.561], [0.0, 6.294, -2.67], [-2.518, 3.777, -2.67], [-2.518, 6.294, -2.67], [0.0, 1.259, -2.67], [0.0, 3.777, -2.67], [1.259, 3.777, -1.78], [-1.259, 1.259, -1.78], [-1.259, 3.777, -1.78], [-1.259, 6.294, -1.78], [-3.777, 3.777, -1.78], [1.259, 5.036, -0.89], [-1.259, 2.518, -0.89], [-1.259, 5.036, -0.89], [-3.777, 2.518, -0.89], [1.259, 2.518, -0.89], [-2.518, 5.036, 0.0], [0.0, 0.0, 0.0], [0.0, 2.518, 0.0], [0.0, 5.036, 0.0], [-2.518, 2.518, 0.0], [-2.518, 6.294, 0.89], [0.0, 1.259, 0.89], [0.0, 3.777, 0.89], [-2.518, 1.259, 0.89], [-2.518, 3.777, 0.89], [-1.259, 3.777, 1.78], [-1.259, 6.294, 1.78], [-3.777, 3.777, 1.78], [1.259, 3.777, 1.78], [-1.259, 1.259, 1.78], [-1.259, 5.036, 2.67], [-3.777, 2.518, 2.67], [1.259, 2.518, 2.67], [1.259, 5.036, 2.67], [-1.259, 2.518, 2.67], [0.0, 2.518, 3.561], [0.0, 5.036, 3.561], [-2.518, 2.518, 3.561], [-2.518, 5.036, 3.561], [0.0, 0.0, 3.561], [-2.526, 3.78, 4.44], [0.008, 6.284, 4.446], [-0.003, 1.262, 4.459], [-0.005, 3.773, 4.447], [-2.513, 6.303, 4.461], [-1.27, 3.76, 5.312], [-1.247, 6.309, 5.317], [-3.782, 3.808, 5.344], [-1.255, 1.227, 5.357], [1.252, 3.785, 5.374], [-1.254, 5.024, 6.141], [-3.763, 2.607, 6.204], [-1.27, 2.443, 6.219], [1.262, 5.019, 6.321], [1.245, 2.538, 6.314], [-2.442, 7.475, 7.099], [-0.086, 2.561, 7.114], [-2.436, 5.022, 7.138], [-2.525, 2.534, 7.134], [-0.083, 5.031, 7.144], [-1.966, 6.328, 7.828], [-0.459, 6.308, 7.884], [-0.473, 3.699, 7.939], [-2.151, 3.778, 7.952], [0.386, 1.38, 9.276], [-0.853, 4.924, 9.916], [1.704, 3.703, 10.784], [-2.083, 2.393, 10.793], [-2.817, 4.266, 12.062], [1.176, 5.591, 12.085], [-1.425, 6.768, 13.223], [-0.2, 3.061, 13.23], [1.084, 5.535, 14.422], [-2.703, 4.285, 14.407], [0.448, 1.136, 15.62], [-0.815, 4.925, 15.624], [-2.065, 2.412, 16.781], [1.7, 3.649, 16.77], [0.431, 1.122, 17.937], [-0.802, 4.955, 17.939]]}, "structure_relaxed_in_r2scan": {"lattice_angstrom": [[2.518, 5.035, 0.0], [-5.035, 2.518, 0.0], [1.344, 1.43, 31.299]], "species": ["Si", "Si", "Gd", "Gd", "Gd", "Gd", "Si", "C", "C", "C", "C", "C", "C", "C", "C", "C", "C", "C", "C", "C", "C", "C", "C", "C", "C", "C", "C", "C", "C", "C", "C", "C", "C", "C", "C", "C", "C", "C", "C", "C", "C", "C", "C", "C", "C", "C", "C", "C", "C", "C", "C", "C", "C", "C", "C", "C", "C", "C", "C", "C", "C", "C", "C", "C", "C", "C", "C", "C", "C", "C", "C", "C", "C", "C", "C", "C", "C", "C", "C", "C", "C", "C", "C", "C", "C", "C", "C", "C", "C", "C", "C", "C", "C", "C", "C", "C", "Gd", "Gd", "Si", "Si", "Si", "Si", "Gd", "Gd", "Si", "Si", "Si", "Si", "Gd", "Gd", "Si", "Si"], "cartesian_positions_angstrom": [[-1.549, 1.655, -12.033], [-2.888, 5.447, -12.088], [-4.056, 2.887, -11.267], [-0.392, 4.223, -11.201], [-1.343, 1.3, -8.864], [1.632, 3.157, -8.723], [-3.655, 2.696, -8.484], [-2.498, 7.545, -7.177], [-0.364, 2.526, -7.104], [-0.432, 5.029, -7.091], [-2.033, 5.021, -7.018], [-2.238, 2.535, -7.036], [-0.062, 1.251, -6.286], [-2.465, 6.307, -6.271], [-0.083, 3.768, -6.266], [-0.019, 6.292, -6.231], [-2.436, 3.789, -6.216], [1.252, 3.764, -5.403], [-3.774, 3.798, -5.393], [-1.276, 1.208, -5.335], [-1.252, 6.345, -5.313], [-1.253, 3.767, -5.259], [1.254, 2.518, -4.488], [-3.777, 2.541, -4.455], [1.255, 5.018, -4.464], [-1.258, 2.499, -4.43], [-1.254, 5.048, -4.426], [0.0, 5.036, -3.561], [-2.518, 2.518, -3.561], [-2.518, 5.036, -3.561], [0.0, 0.0, -3.561], [0.0, 2.518, -3.561], [0.0, 6.294, -2.67], [-2.518, 3.777, -2.67], [-2.518, 6.294, -2.67], [0.0, 1.259, -2.67], [0.0, 3.777, -2.67], [1.259, 3.777, -1.78], [-1.259, 1.259, -1.78], [-1.259, 3.777, -1.78], [-1.259, 6.294, -1.78], [-3.777, 3.777, -1.78], [1.259, 5.036, -0.89], [-1.259, 2.518, -0.89], [-1.259, 5.036, -0.89], [-3.777, 2.518, -0.89], [1.259, 2.518, -0.89], [-2.518, 5.036, 0.0], [0.0, 0.0, 0.0], [0.0, 2.518, 0.0], [0.0, 5.036, 0.0], [-2.518, 2.518, 0.0], [-2.518, 6.294, 0.89], [0.0, 1.259, 0.89], [0.0, 3.777, 0.89], [-2.518, 1.259, 0.89], [-2.518, 3.777, 0.89], [-1.259, 3.777, 1.78], [-1.259, 6.294, 1.78], [-3.777, 3.777, 1.78], [1.259, 3.777, 1.78], [-1.259, 1.259, 1.78], [-1.259, 5.036, 2.67], [-3.777, 2.518, 2.67], [1.259, 2.518, 2.67], [1.259, 5.036, 2.67], [-1.259, 2.518, 2.67], [0.0, 2.518, 3.561], [0.0, 5.036, 3.561], [-2.518, 2.518, 3.561], [-2.518, 5.036, 3.561], [0.0, 0.0, 3.561], [-2.519, 3.784, 4.443], [0.008, 6.285, 4.446], [0.004, 1.26, 4.458], [0.003, 3.77, 4.458], [-2.52, 6.301, 4.459], [-1.269, 3.762, 5.316], [-1.246, 6.306, 5.313], [-3.768, 3.808, 5.344], [-1.258, 1.224, 5.348], [1.258, 3.778, 5.38], [-1.257, 5.027, 6.165], [-3.749, 2.595, 6.205], [-1.278, 2.437, 6.213], [1.273, 5.015, 6.319], [1.254, 2.536, 6.308], [-2.428, 7.488, 7.094], [-0.079, 2.591, 7.082], [-2.452, 5.028, 7.157], [-2.515, 2.526, 7.128], [-0.06, 5.04, 7.148], [-2.003, 6.35, 7.891], [-0.401, 6.315, 7.912], [-0.454, 3.69, 7.932], [-2.177, 3.768, 7.968], [0.473, 1.212, 9.461], [-0.965, 4.986, 9.863], [1.603, 3.739, 10.859], [-2.108, 2.43, 10.909], [-2.829, 4.336, 12.097], [1.047, 5.604, 12.115], [-1.508, 6.849, 13.342], [-0.265, 3.097, 13.355], [0.997, 5.595, 14.465], [-2.771, 4.348, 14.448], [0.378, 1.193, 15.64], [-0.892, 4.975, 15.66], [-2.149, 2.459, 16.787], [1.629, 3.706, 16.785], [0.339, 1.215, 17.932], [-0.859, 4.954, 17.959]]}}], "notes_on_the_results": {"notes": ["the search could add or remove atoms at the chemical potentials given, as if from a reservoir, and the interface energy includes what that gained; had the two crystals been their only source, with pure elements left over, the same cells would give 4.46 J/m², or less if those elements reacted in turn"]}, "run_times": ["structure search with the learned potential PET-MAD (112 atoms): 838 s on 16 vCPUs (AMD EPYC).", "r²SCAN relaxation in our DFT code (112 atoms): 335 s on 16 vCPUs (AMD EPYC).", "r²SCAN single point in our DFT code (112 atoms): 115 s on 16 vCPUs (AMD EPYC)."]}